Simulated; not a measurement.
{"material": "amorphous Hf₆₅Al₃₅ oxide", "family": "amorphous high-κ oxides", "design": {"base": "Hf", "second": "Al", "second_percent": 35, "third": null, "third_percent": 0, "fourth": null, "fourth_percent": 0, "nitrogen": 0}, "nominal_atomic_percent": {"Al": 12.39, "Hf": 23.01, "O": 64.6}, "method": "One cell of this glass, which learned potentials quenched from the melt and DFT then relaxed. One cell's values scatter about the glass's. Springs kept the hot anions from pairing. So fast a quench leaves more disorder than a real glass has, and the composition may really crystallise or unmix. VASP then calculated the cells in r²SCAN+rVV10 at one k-point, without spin. A learned potential proposes how the ions follow a strain or a field, and directions in which it slides are pinned. That can leave one cell's modulus a fifth too high. The moduli are Voigt's averages, an upper bound. Neighbours are counted within 1.32 times the cation's usual distance to its three nearest anions, and their means are over the cations. The mean bond length averages each kind of bond's median. The formation energy is from the elements' crystals and molecules, with no correction. The electrons' responses are plain r²SCAN's. The spectrum is of independent electrons on a finer mesh, with the empty bands raised by HSE06's shift. Tauc's line is fitted where α is 30,000 to 200,000 per cm, and no gap is given where it ends well below the cells' lowest transitions. The index is at 633 nm, from ε∞ in a finite field, with that spectrum's dispersion.", "check_against_measurements": {"summary": "Against measurements on dense films and bulk glasses of oxides and oxynitrides, this method's mean error, and its root-mean-square error in a change, were: density 1% low and 5% (45 cases); Young's modulus 18% low and 21% (29 cases); index 1% high and 3% (34 cases); dielectric constant κ 3% low and 37% (76 cases); Tauc gap 13% low and 23% (31 cases, and 1 with no value). Over amorphous materials of all sorts, they were 1% high and 2% for 50 bond lengths, and 1% high and 13% for 53 coordination numbers. No formation energy or thermal conductivity was compared.", "properties": {"density": {"bar": "met", "least_change_taken_as_resolved": "12%"}, "Young's modulus": {"bar": "missed, with an error in a change of 21% (23% among films), against a bar of 11% and 64% for predicting no change", "least_change_taken_as_resolved": "26%"}, "refractive index": {"bar": "missed, with an error in a change of 4.1% among films, against a bar of 3.5% and 19% for predicting no change", "least_change_taken_as_resolved": "7%"}, "dielectric constant κ": {"bar": "missed, with an error in a change of 37% (45% among films), against a bar of 15% and 90% for predicting no change", "least_change_taken_as_resolved": "57%"}, "Tauc gap": {"bar": "missed, with an error in a change of 23%, against a bar of 9% and 39% for predicting no change", "least_change_taken_as_resolved": "26%"}, "mean bond length": {"bar": "missed, with an error in a change of 2.7% among films, against a bar of 2% and 22% for predicting no change", "least_change_taken_as_resolved": "4%"}, "mean coordination number": {"bar": "missed, with an error in a change of 13% (15% among films), against a bar of 10% and 69% for predicting no change", "least_change_taken_as_resolved": "17%"}}}, "atoms_in_the_cell": {"Al": 12, "Hf": 23, "O": 64}, "density_g_per_cm3": 7.709, "youngs_modulus_gpa": 146.721, "mean_coordination": 5.857, "mean_bond_length_angstrom": 2.037, "formation_energy_ev_per_atom": -3.559, "static_dielectric_constant": 16.476, "refractive_index": 1.975, "tauc_gap_ev": 5.757, "bulk_modulus_gpa": 110.802, "shear_modulus_gpa": 57.344, "electronic_dielectric_constant": 3.802, "hse06_gap_between_levels_at_gamma_ev": 5.374, "failures": [], "structure_from_the_learned_potential": {"cubic_cell_side_angstrom": 10.576, "positions_angstrom": {"Al": [[1.815, 10.161, 8.189], [5.958, 8.235, 2.192], [10.408, 1.749, 6.841], [2.377, 5.485, 4.139], [4.372, 7.666, 8.942], [2.868, 1.326, 5.422], [5.951, 2.726, 9.656], [9.771, 9.387, 6.516], [3.545, 1.707, 8.038], [4.592, 6.16, 6.144], [10.524, 0.115, 1.662], [6.819, 5.327, 8.112]], "Hf": [[7.847, 0.441, 0.636], [0.824, 1.937, 10.003], [4.574, 9.177, 5.622], [5.84, 2.988, 6.235], [1.35, 8.403, 0.232], [4.336, 10.516, 0.126], [10.043, 5.683, 9.461], [3.588, 2.698, 1.861], [8.784, 4.38, 6.079], [3.102, 5.918, 1.364], [5.717, 4.684, 3.354], [8.759, 3.561, 1.047], [5.882, 0.657, 3.388], [0.718, 7.976, 3.848], [6.889, 8.966, 8.276], [8.605, 0.927, 4.382], [8.776, 7.562, 1.292], [1.788, 3.945, 6.951], [6.09, 5.804, 0.431], [2.972, 10.014, 3.036], [0.664, 2.788, 3.707], [7.795, 7.839, 4.948], [1.842, 7.201, 7.165]], "O": [[6.918, 4.305, 4.842], [1.236, 1.932, 5.821], [3.904, 7.739, 7.097], [2.413, 4.297, 2.649], [4.218, 6.543, 10.271], [6.186, 10.038, 1.419], [3.63, 2.715, 6.343], [6.158, 7.005, 8.569], [1.351, 4.28, 4.953], [2.372, 8.433, 9.01], [7.287, 9.915, 4.273], [8.588, 5.599, 8.059], [7.62, 1.464, 2.566], [3.049, 5.504, 6.935], [2.347, 6.887, 2.958], [10.033, 3.728, 2.472], [9.753, 8.863, 4.817], [0.819, 5.74, 7.964], [7.464, 7.594, 2.983], [10.316, 0.932, 3.267], [1.097, 9.403, 2.367], [4.335, 0.477, 4.779], [5.584, 4.991, 6.92], [6.805, 7.68, 0.602], [1.415, 6.755, 5.291], [7.441, 2.308, 10.47], [9.085, 9.6, 1.495], [8.349, 8.488, 6.968], [4.203, 0.725, 2.087], [5.11, 6.567, 2.195], [7.795, 10.221, 9.427], [10.284, 3.762, 10.137], [10.326, 3.477, 7.266], [9.451, 2.781, 4.94], [2.372, 1.495, 3.623], [4.736, 1.988, 0.128], [1.537, 6.336, 0.234], [5.074, 9.218, 9.39], [3.229, 9.092, 1.079], [5.814, 7.444, 5.453], [4.126, 5.439, 4.561], [8.811, 6.19, 5.29], [9.322, 0.488, 6.302], [2.262, 2.894, 8.632], [6.216, 4.456, 9.522], [3.003, 0.238, 6.943], [0.766, 10.329, 0.029], [8.536, 5.624, 0.333], [5.03, 2.807, 3.386], [0.492, 0.871, 8.255], [2.929, 0.542, 9.359], [9.71, 1.508, 0.718], [6.772, 1.647, 5.101], [5.295, 2.091, 8.136], [5.869, 9.858, 6.886], [10.189, 7.06, 2.536], [4.882, 9.102, 3.423], [7.008, 4.493, 1.834], [2.492, 9.13, 4.753], [1.86, 2.062, 1.079], [4.482, 4.397, 1.171], [10.045, 7.679, 10.177], [0.742, 8.997, 7.208], [7.473, 3.452, 7.282]]}}, "structure_relaxed_by_dft": {"cubic_cell_side_angstrom": 10.551, "positions_angstrom": {"Al": [[1.803, 10.133, 8.19], [5.937, 8.217, 2.183], [10.37, 1.756, 6.822], [2.349, 5.489, 4.136], [4.331, 7.648, 8.92], [2.863, 1.317, 5.417], [5.947, 2.696, 9.628], [9.733, 9.368, 6.52], [3.54, 1.698, 8.027], [4.579, 6.14, 6.126], [10.52, 0.129, 1.647], [6.82, 5.259, 8.078]], "Hf": [[7.846, 0.437, 0.64], [0.83, 1.938, 9.975], [4.568, 9.156, 5.613], [5.821, 2.973, 6.212], [1.326, 8.374, 0.253], [4.34, 10.482, 0.135], [10.031, 5.67, 9.442], [3.584, 2.685, 1.873], [8.773, 4.384, 6.044], [3.072, 5.891, 1.358], [5.713, 4.702, 3.336], [8.727, 3.557, 1.039], [5.882, 0.669, 3.387], [0.7, 7.979, 3.846], [6.871, 8.913, 8.282], [8.611, 0.915, 4.37], [8.744, 7.542, 1.278], [1.775, 3.941, 6.951], [6.048, 5.804, 0.385], [2.974, 9.99, 3.03], [0.678, 2.794, 3.694], [7.768, 7.836, 4.935], [1.841, 7.192, 7.154]], "O": [[6.917, 4.308, 4.821], [1.233, 1.928, 5.805], [3.903, 7.723, 7.078], [2.377, 4.276, 2.662], [4.17, 6.52, 10.24], [6.178, 10.013, 1.417], [3.626, 2.71, 6.331], [6.139, 6.942, 8.585], [1.317, 4.297, 4.963], [2.374, 8.403, 8.996], [7.256, 9.885, 4.271], [8.577, 5.589, 8.025], [7.618, 1.467, 2.553], [3.044, 5.501, 6.924], [2.319, 6.881, 2.934], [9.991, 3.722, 2.472], [9.717, 8.893, 4.801], [0.818, 5.718, 7.93], [7.442, 7.564, 2.97], [10.32, 0.936, 3.25], [1.099, 9.388, 2.35], [4.331, 0.477, 4.772], [5.565, 4.964, 6.893], [6.784, 7.679, 0.586], [1.415, 6.757, 5.27], [7.441, 2.295, 10.433], [9.085, 9.578, 1.494], [8.319, 8.451, 6.953], [4.207, 0.722, 2.09], [5.088, 6.558, 2.172], [7.783, 10.184, 9.407], [10.271, 3.753, 10.12], [10.294, 3.472, 7.26], [9.443, 2.759, 4.94], [2.39, 1.511, 3.624], [4.734, 1.983, 0.138], [1.502, 6.296, 0.215], [5.061, 9.184, 9.371], [3.232, 9.063, 1.078], [5.799, 7.41, 5.434], [4.099, 5.436, 4.542], [8.818, 6.199, 5.249], [9.285, 0.49, 6.306], [2.277, 2.895, 8.632], [6.188, 4.418, 9.494], [2.994, 0.231, 6.936], [0.77, 10.291, 0.0], [8.519, 5.614, 0.324], [5.019, 2.82, 3.391], [0.5, 0.883, 8.232], [2.923, 0.539, 9.351], [9.695, 1.503, 0.708], [6.778, 1.656, 5.07], [5.293, 2.057, 8.114], [5.863, 9.82, 6.885], [10.171, 7.053, 2.516], [4.87, 9.077, 3.415], [6.979, 4.493, 1.806], [2.478, 9.116, 4.748], [1.852, 2.022, 1.1], [4.458, 4.39, 1.175], [10.012, 7.672, 10.139], [0.729, 8.976, 7.205], [7.455, 3.458, 7.266]]}}, "run_times": ["melt and quench on the learned potential PET-MAD-S 1.6 (with VASP's single points, to correct its pressure), 6 runs (96 to 99 atoms): 6,491 to 7,224 s each on 4 vCPUs (AMD EPYC).", "r²SCAN+rVV10 relaxation in VASP, 6 runs (96 to 99 atoms): 255 to 1,175 s each on 16 vCPUs (AMD EPYC, Intel Xeon).", "r²SCAN response to a field in VASP, 4 runs (96 to 99 atoms): 770 to 1,406 s each on 16 vCPUs (AMD EPYC, Intel Xeon).", "r²SCAN+rVV10 force constants in VASP, 4 runs (96 to 99 atoms): 452 to 2,033 s each on 16 vCPUs (AMD EPYC, Intel Xeon).", "r²SCAN+rVV10 elastic constants in VASP, 6 runs (96 to 99 atoms): 644 to 1,374 s each on 16 vCPUs (AMD EPYC, Intel Xeon).", "HSE06 levels in VASP, 4 runs (96 to 99 atoms): 115 to 217 s each on 16 vCPUs (AMD EPYC, Intel Xeon).", "r²SCAN optical spectrum in VASP, 4 runs (96 to 99 atoms): 685 to 769 s each on 16 vCPUs (AMD EPYC, Intel Xeon)."]}